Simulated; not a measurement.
{"formula": "Rb2KYBr6", "space_group": "P2_1/c", "property": "Bader charges", "method": {"name": "r²SCAN+rVV10, with Bader's analysis of the density", "program": "our DFT code", "known_error": "In our tests on over 100 crystals, our DFT code's and VASP's mean charges of an element differed by 0.01 e in the median, and by about 0.3 e at most, in perchlorates, where our DFT code's match a calculation with all the electrons."}, "notes": ["A Bader charge is not an oxidation state: in a salt it's usually smaller, and in an alloy it also counts how the atoms share the space.", "Our own script averages the atoms' charges, and gives any maximum of the density on a bond between two like atoms of a non-metal or metalloid to those atoms.", "The remaining notes are on the crystal's structure and ground state.", "The gap of a halide in r²SCAN+rVV10 is typically 25 to 35% too narrow, by our tests."], "structure": {"cell": {"a": 7.679, "b": 8.418, "c": 13.543, "beta": 123.5}, "sites": [["Rb", "4e", 0.2164, 0.0863, 0.7509], ["K", "2a", 0, 0, 0], ["Y", "2d", 0.5, 0, 0.5], ["Br", "4e", 0.1489, 0.1723, 0.45], ["Br", "4e", 0.2784, 0.7138, 0.443], ["Br", "4e", 0.3773, 0.0327, 0.2656]], "relaxed_in": "r²SCAN+rVV10", "starting_structure": "a calculated one from the Alexandria database"}, "values": {"mean_charges_e": {"Rb": 0.86, "K": 0.84, "Y": 2.1, "Br": -0.78}, "mean_basin_volumes_Å3": {"Rb": 29.5, "K": 21.1, "Y": 14.6, "Br": 44.3}}, "ground_state": {"method": "r²SCAN+rVV10", "program": "our DFT code", "energy_above_hull_meV_per_atom": 9, "magnetic_order": "none"}, "run_times": {"this_property": ["Our DFT code, r²SCAN+rVV10 single point with Bader charges (20 atoms, 60 k-points): 24 s on 16 vCPUs (Intel Xeon)."]}}